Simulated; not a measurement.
{"series": "on amorphous InGaZnO₄ with 6.9 OH per nm²: a precursor of Zr binds at O–H and loses NMe₂ as HNMe₂", "what_changes": "the rest of the precursor", "about": "These values are gathered from the members' own records, and the series may have further members that aren't given here. A pair of members is compared in the methods that have both. The methods disagree on it if two put it in opposite orders, each by more than any stated margin, and it's otherwise too close to tell if one is within that margin. Signs are counted likewise. A percentage is null where the mean size is within the margin. Agreement between methods doesn't show that they're right.", "quantities": [{"quantity": "the adsorption energy, in eV", "methods_and_checks": ["Plane-wave PAW DFT on slabs in VASP 6.6.1, with no zero-point terms. A learned potential proposed the structures, r²SCAN+rVV10 converged them, and any other method is a single point on those. This sort of step missed our check against measurements. Against 4 measured apparent activation energies, of silanes with silica's OH and of water with Al–CH₃, with zero-point terms added, r²SCAN+rVV10 was off by 0.27 eV on average (31% of their mean size), and too low in 2. On the same structures the error was 0.26 eV (30%) in HSE06-D3(BJ), 0.28 eV (33%) in rev-vdW-DF2, 0.48 eV (56%) in RPBE. Of 5 differences over 0.3 eV between those cases, r²SCAN+rVV10 had the right sign in 3, and was off by 0.45 eV (55%) on average. One reference was measured in supercritical CO₂, and one is our slope through two measured rates. No barrier of a metal precursor, or on a nitride, was checked. As a rough test of energies, one molecule's ligand exchanges in r²SCAN+rVV10 released this share of a whole cycle's measured heat, which includes the film's condensation: 72% for Al₂O₃. These checks, and any counts of repeated searches, are from calculations in our DFT code, another code. On our DFT code's structures for 81 cases, VASP's barriers and energies differed from that code's by a mean 0.016 eV in r²SCAN+rVV10 (1.4% of their mean size), by 0.009 eV or less in HSE06-D3(BJ) and RPBE (under 1%), and by 0.031 eV in rev-vdW-DF2 (3%). In the 38 quickest of 64 cases that were repeated whole, r²SCAN+rVV10's values differed by a median 0.013 eV (1%). But three of those searches ended with another path or site, and had values up to fourfold, or 1.5 eV, apart. RPBE has no dispersion term, so can put a state that dispersion binds, as it does a large adsorbed molecule, far too high. The methods' agreement is therefore also counted without it."], "members": [{"member": "Zr(NMe₂)₄", "note": "Its own record lists a doubt. Its largest rise ends at a product far above its lowest. It lies at whichever site of one amorphous patch its own search chose, so a difference from another member can be that of their sites.", "r²SCAN+rVV10": -2.82, "HSE06-D3(BJ)": -2.71, "rev-vdW-DF2": -2.42, "RPBE": 0.19}, {"member": "ZrCp(NMe₂)₃", "note": "Its own record lists a doubt. It lies at whichever site of one amorphous patch its own search chose, so a difference from another member can be that of their sites.", "r²SCAN+rVV10": -2.64, "HSE06-D3(BJ)": -2.55, "rev-vdW-DF2": -2.26, "RPBE": 0.29}], "agreement": {"margin": 0.03, "all methods but RPBE": {"on_each_member's_sign": {"agree": 2, "disagree": 0}, "on_each_pair's_order": {"agree": 1, "disagree": 0}}, "all methods": {"on_each_member's_sign": {"agree": 0, "disagree": 2}, "on_each_pair's_order": {"agree": 1, "disagree": 0}}, "HSE06-D3(BJ) against r²SCAN+rVV10": {"on_each_member's_sign": {"agree": 2, "disagree": 0}, "on_each_pair's_order": {"agree": 1, "disagree": 0}, "mean_difference": 0.1, "mean_absolute_difference_as_percent_of_the_mean_size": 3.7, "mean_absolute_difference_in_changes_between_members_as_percent_of_their_mean_size": 11.1}, "rev-vdW-DF2 against r²SCAN+rVV10": {"on_each_member's_sign": {"agree": 2, "disagree": 0}, "on_each_pair's_order": {"agree": 1, "disagree": 0}, "mean_difference": 0.39, "mean_absolute_difference_as_percent_of_the_mean_size": 14.3, "mean_absolute_difference_in_changes_between_members_as_percent_of_their_mean_size": 11.1}, "RPBE against r²SCAN+rVV10": {"on_each_member's_sign": {"agree": 0, "disagree": 2}, "on_each_pair's_order": {"agree": 1, "disagree": 0}, "mean_difference": 2.97, "mean_absolute_difference_as_percent_of_the_mean_size": 108.8, "mean_absolute_difference_in_changes_between_members_as_percent_of_their_mean_size": 44.4}}}, {"quantity": "the reaction energy, in eV"}]}